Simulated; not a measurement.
{"formula": "Cu2IrO6", "space_group": "Pnnm", "property": "relaxed structure and formation energy", "method": {"name": "r²SCAN", "program": "dft", "known_error": "On oxides and halides in our tests, it missed measured formation enthalpies by 0.07 eV per atom and volumes by 1% on average. Its competing phases and elements may have used any of our builds. Put on one zero, their energies agreed within 0.13 meV per atom in nine of ten, but about one magnetic run in fifty ended in another state."}, "notes": ["A learned potential took the relaxation's first steps, and DFT finished it. No distortion of lower symmetry was looked for, except any that an order of spins or orbitals brings, so the crystal may be unstable against one.", "The values with spin–orbit coupling rest on a further run, with no atom moved. All the others leave it out.", "The hull is built from a list of measured and predicted phases of these elements, in the same method. Most of those were relaxed by a learned potential and then loosely by DFT, which in a few left the potential's cell as it was.", "In our tests the cohesive energies of 22 transition metals missed by 0.4 eV per atom on average, and a compound carries its elements' errors in proportion.", "The states at the Fermi level are averaged over about 0.1 eV.", "A label such as O1 counts that element's sites, in the structure's order.", "The formation energy is relative to fcc Cu, fcc Ir and O₂ molecules.", "Our list of phases has no other structure of this formula, so none was compared.", "r²SCAN binds monovalent Cu in oxides too weakly against divalent Cu and the metal, by about 0.1 eV for each Cu atom in our test against measurement. So it makes Cu₂O unstable against CuO and Cu, though the real one is stable."], "caution": "Some of these results are doubtful; see the notes after them.", "values": {"formation_energy_eV_per_atom": -0.565, "energy_above_hull_meV_per_atom": 118, "cohesive_energy_eV_per_atom": 4.12, "band_gap_eV": 0.0, "states_at_fermi_level_per_eV_per_atom": 0.51, "unenhanced_sommerfeld_coefficient_mJ_per_K2_per_mol_of_atoms": 1.21, "density_g_per_cm3": 7.35, "volume_Å3_per_atom": 10.42, "magnetic_order": "none", "formation_energy_with_spin_orbit_eV_per_atom": -0.575, "band_gap_with_spin_orbit_eV": 0.0, "states_at_fermi_level_with_spin_orbit_per_eV_per_atom": 0.53, "dimensions_of_bonding": 3, "is_polar": false, "nearest_neighbours_Å": {"Cu–O": 1.85, "Ir–O": 1.88}, "neighbours": {"Cu": "6 O (2 at 1.85, 2 at 1.93 and 2 at 2.16 Å) [CuO₆ octahedron, uneven bonds, angles 77 to 97°]", "Ir": "6 O (4 at 1.88 and 2 at 2.00 Å) [IrO₆ octahedron, angles 83 to 97°]", "O1": "2 Cu at 1.93 Å and 1 Ir at 2.00 Å", "O2": "2 Cu at 1.85 and 2.16 Å and 1 Ir at 1.88 Å"}, "shortest_distances_of_other_pairs_Å": {"Cu–Cu": 2.93, "Cu–Ir": 3.04}, "lowest_mixture_of_other_formulas": [{"formula": "CuIr2O6", "space_group": "P4_2/mnm", "share_of_atoms": 0.5, "formation_energy_eV_per_atom": -0.84, "structure_is_by_analogy": true}, {"formula": "Cu3O4", "space_group": "P2_1/c", "share_of_atoms": 0.389, "formation_energy_eV_per_atom": -0.668, "structure_is_by_analogy": true}, {"formula": "O2", "space_group": "C2/m", "share_of_atoms": 0.111, "formation_energy_eV_per_atom": -0.028, "structure_is_from": "the Materials Project"}], "energy_above_that_mixture_meV_per_atom": 118}, "structure": {"cell": {"a": 4.377, "b": 5.331, "c": 8.04}, "sites": [["Cu", "4e", 0, 0, 0.1823], ["Ir", "2c", 0, 0.5, 0], ["O", "4g", 0.2032, 0.1645, 0], ["O", "8h", 0.2446, 0.6491, 0.164]], "relaxed_in": "r²SCAN", "before_relaxation": {"source": "a calculated one from the Alexandria database", "space_group": "Pnnm", "cell": {"a": 4.461, "b": 5.376, "c": 8.195}, "sites": [["Cu", "4e", 0, 0, 0.184], ["Ir", "2c", 0, 0.5, 0], ["O", "4g", 0.2005, 0.1652, 0], ["O", "8h", 0.2428, 0.6504, 0.1633]]}}, "notes_on_the_results": {"notes": ["Through its 6 O, Cu shares edges with 1 Cu and 2 Ir, and corners with 4 Cu (Cu–O–Cu 129°) and 2 Ir. Through its 6 O, Ir shares edges with 4 Cu, and corners with 4 Cu.", "No lower state came from starting with parallel or opposed spins.", "By the formula's charges, there are holes on its Cu or its anions, which r²SCAN may spread too far. So the real crystal may have moments or a gap, as most other salts with such holes do in our calculations."]}, "run_times": {"relaxation_and_ground_state": ["The learned potential PET-MAD, first guess at the structure, which DFT may not use (18 atoms): 17 s on 4 vCPUs (AMD EPYC).", "r²SCAN single point, 5 runs (18 atoms): from 11 s (48 k-points, spin-polarised) to 55 s (144 k-points, spin-polarised, light settings) on 4 vCPUs, summing to 2.3 min.", "r²SCAN single point, 10 runs: from 8 s (18 atoms, 480 k-points) to 37 s (18 atoms, 144 k-points, spin-polarised, light settings) on 16 vCPUs, summing to 2.5 min.", "r²SCAN single point, 2 runs (36 atoms, 72 k-points, spin-polarised, light settings): 4 s each on one H100 GPU.", "r²SCAN relaxation (18 atoms, 210 k-points, 7 steps): 31 s on 4 vCPUs (Intel Xeon 6975P-C).", "r²SCAN single point with band energies (18 atoms, 240 k-points, bands at 212 k-points): 3 s on one H100 GPU.", "r²SCAN single point with density of states (18 atoms, 108 k-points, 864-point k-mesh for the density of states): 24 s on 4 vCPUs (Intel Xeon 6975P-C).", "r²SCAN+SOC single point with density of states (18 atoms, 108 k-points, 864-point k-mesh for the density of states): 26 s on 16 vCPUs (AMD EPYC).", "Together these used 60 vCPU-minutes and 11 s of an H100."]}}